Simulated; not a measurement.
{"formula": "Zr2RuIn", "space_group": "P2/m", "property": "relaxed structure and formation energy", "method": {"name": "r²SCAN", "program": "dft", "known_error": "On alloys and other crystals with few anions or none in our tests, it missed measured formation enthalpies by 0.05 eV per atom and volumes by 1.5% on average. Its competing phases and elements may have used any of our builds. Put on one zero, their energies agreed within 0.13 meV per atom in nine of ten, but about one magnetic run in fifty ended in another state."}, "notes": ["The hull is built from a list of measured and predicted phases of these elements, in the same method. Most of those were relaxed by a learned potential and then loosely by DFT, which in a few left the potential's cell as it was.", "In our tests the cohesive energies of 22 transition metals missed by 0.4 eV per atom on average, and a compound carries its elements' errors in proportion.", "The states at the Fermi level are averaged over about 0.1 eV.", "The formation energy is relative to ω-Zr (lower in r²SCAN than its usual form), hcp Ru and tetragonal In.", "Our list of phases has no other structure of this formula, so none was compared."], "values": {"formation_energy_eV_per_atom": -0.484, "energy_above_hull_meV_per_atom": 93, "cohesive_energy_eV_per_atom": 5.5, "band_gap_eV": 0.0, "states_at_fermi_level_per_eV_per_atom": 0.69, "unenhanced_sommerfeld_coefficient_mJ_per_K2_per_mol_of_atoms": 1.62, "density_g_per_cm3": 8.29, "volume_Å3_per_atom": 19.94, "magnetic_order": "none", "dimensions_of_bonding": 3, "is_polar": false, "nearest_neighbours_Å": {"Zr–Ru": 2.74, "In–In": 3.17}, "neighbours": {"Zr": "4 Ru (2 at 2.74 and 2 at 2.86 Å), 5 Zr (2 at 3.17, 2 at 3.18 and 1 at 3.35 Å) and 4 In (2 at 3.20 and 2 at 3.21 Å)", "Ru": "8 Zr (4 at 2.74 and 4 at 2.86 Å) and 4 Ru (2 at 3.17 and 2 at 3.18 Å) [distorted cuboctahedron]", "In": "4 In (2 at 3.17 and 2 at 3.18 Å) and 8 Zr (4 at 3.20 and 4 at 3.21 Å) [cuboctahedron]"}, "shortest_distances_of_other_pairs_Å": {"Ru–In": 3.96}, "lowest_mixture_of_other_formulas": [{"formula": "ZrIn", "space_group": "P4/mmm", "share_of_atoms": 0.5, "formation_energy_eV_per_atom": -0.434, "structure_is_from": "the Materials Project"}, {"formula": "ZrRu", "space_group": "Pm-3m", "share_of_atoms": 0.5, "formation_energy_eV_per_atom": -0.72, "structure_is_from": "the Materials Project"}], "energy_above_that_mixture_meV_per_atom": 93}, "structure": {"cell": {"a": 3.18, "b": 3.169, "c": 7.916, "beta": 91.61}, "sites": [["Zr", "2m", 0.4818, 0, 0.2113], ["Ru", "1b", 0, 0.5, 0], ["In", "1f", 0, 0.5, 0.5]], "relaxed_in": "r²SCAN", "before_relaxation": {"source": "a calculated one from the Alexandria database", "space_group": "P2/m", "cell": {"a": 3.201, "b": 3.188, "c": 7.924, "beta": 91.44}, "sites": [["Zr", "2m", 0.4827, 0, 0.2119], ["Ru", "1b", 0, 0.5, 0], ["In", "1f", 0, 0.5, 0.5]]}}, "notes_on_the_results": {"notes": ["DFT reaches this structure both by itself and after a learned potential has taken the relaxation's first steps. No distortion of lower symmetry was looked for, except any that an order of spins or orbitals brings, so the crystal may be unstable against one.", "No lower state came from starting with parallel or opposed spins."]}, "run_times": {"relaxation_and_ground_state": ["The learned potential PET-MAD, first guess at the structure, which DFT may not use (4 atoms): 15 s on 4 vCPUs (Intel Xeon).", "r²SCAN single point, 12 runs: from 5 s (4 atoms, 384 k-points, light settings) to 14 s (8 atoms, 192 k-points, spin-polarised, light settings) on 4 vCPUs (AMD EPYC), summing to 1.7 min.", "r²SCAN relaxation, 2 runs (4 atoms): 9 s (486 k-points, 7 steps) and 22 s (2,520 k-points, 6 steps) on 16 vCPUs (AMD EPYC).", "r²SCAN relaxation (4 atoms, 196 k-points, 4 steps): 8 s on 4 vCPUs (AMD EPYC).", "r²SCAN single point with band energies (4 atoms, 528 k-points, bands at 707 k-points): 10 s on 16 vCPUs (AMD EPYC).", "Together these used 19 vCPU-minutes."]}}